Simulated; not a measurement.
{"formula": "Gd", "space_group": "P6_3/mmc", "property": "the elastic constants, and the bulk, shear and Young's moduli", "method": {"name": "small strains, starting from the crystal as relaxed in optB86b-vdW", "program": "VASP 6.6.1", "run_in": "optB86b-vdW", "as_run": ["VASP strained the relaxed crystal, in optB86b-vdW."], "in_general": "The cell is strained slightly along each independent direction, its atoms are relaxed, and the elastic constants are read from the stresses, in the ground state's own method and magnetic order. The moduli are Hill's means for a dense polycrystal at 0 K. They say how a perfect crystal gives at first, and nothing of when it yields or breaks. Our DFT code, VASP or ABINIT gives the forces and stresses, and our own scripts fit the constants to them. Outside our DFT code they also relax the atoms, and they correct VASP's stress for its cutoff."}, "notes": ["VASP strained the relaxed crystal, in optB86b-vdW."], "values": {"bulk_modulus_in_GPa": 37, "shear_modulus_in_GPa": 23, "Young's_modulus_in_GPa": 58}, "structure": {"cell": {"a": 3.57, "c": 5.695}, "sites": [["Gd", "2c", "1/3", "2/3", 0.25]], "relaxed_in": "optB86b-vdW", "starting_structure": "a measured one from the Crystallography Open Database"}, "notes_on_the_results": {"notes": ["Elastic constants in GPa (atoms relaxed under strains of about 2%, x along a and y in the plane of a and b): C₁₁ = 72.2, C₁₂ = 25.0, C₁₃ = 16.3, C₃₃ = 74.3, C₄₄ = 20.2.", "A polycrystal, by Hill's mean: bulk modulus 37.1 GPa, shear modulus 23.3 GPa, Young's modulus 57.8 GPa, Poisson's ratio 0.24."]}, "run_times": {"this_calculation": ["The learned potential PET-OMat, finite-difference Hessian to precondition DFT's relaxation, 5 runs (2 atoms): 1 to 10 s each on 4 vCPUs (AMD EPYC), summing to 23 s.", "VASP, optB86b-vdW relaxation in a fixed cell for the elastic constants, 5 runs (2 atoms, 7,935 k-points, spin-polarised): from 2.7 min (1 step) to 62 min (2 steps) on 16 vCPUs, summing to 2.2 h.", "Together these used 35 vCPU-hours."]}}